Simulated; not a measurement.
{"formula": "CaIn6", "space_group": "P4/nbm", "property": "relaxed structure and formation energy", "method": {"name": "r²SCAN", "program": "dft", "known_error": "On alloys and other crystals with few anions or none in our tests, it missed measured formation enthalpies by 0.05 eV per atom and volumes by 1.5% on average. Its competing phases and elements may have used any of our builds. Put on one zero, their energies agreed within 0.13 meV per atom in nine of ten, but about one magnetic run in fifty ended in another state."}, "notes": ["A learned potential took the relaxation's first steps, and DFT finished it. No distortion of lower symmetry was looked for, except any that an order of spins or orbitals brings, so the crystal may be unstable against one.", "The hull is built from a list of measured and predicted phases of these elements, in the same method. Most of those were relaxed by a learned potential and then loosely by DFT, which in a few left the potential's cell as it was.", "The states at the Fermi level are averaged over about 0.1 eV.", "A label such as In1 counts that element's sites, in the structure's order.", "The formation energy is relative to fcc Ca and tetragonal In.", "Our list of phases has no other structure of this formula, so none was compared."], "values": {"formation_energy_eV_per_atom": -0.247, "energy_above_hull_meV_per_atom": 19, "cohesive_energy_eV_per_atom": 2.6, "band_gap_eV": 0.0, "states_at_fermi_level_per_eV_per_atom": 0.37, "unenhanced_sommerfeld_coefficient_mJ_per_K2_per_mol_of_atoms": 0.87, "density_g_per_cm3": 6.32, "volume_Å3_per_atom": 27.36, "magnetic_order": "none", "dimensions_of_bonding": 3, "is_polar": false, "nearest_neighbours_Å": {"In–In": 2.78, "Ca–In": 3.44}, "neighbours": {"Ca": "12 In (4 at 3.44 and 8 at 3.62 Å)", "In1": "5 In (1 at 2.78 and 4 at 2.97 Å) and 4 Ca at 3.62 Å", "In2": "10 In at 2.92 to 3.50 Å and 1 Ca at 3.44 Å"}, "lowest_mixture_of_other_formulas": [{"formula": "In", "space_group": "Cmce", "share_of_atoms": 0.571, "formation_energy_eV_per_atom": -0.019, "lies_below_the_elements_reference": true, "structure_is_by_analogy": true}, {"formula": "CaIn2", "space_group": "P6_3/mmc", "share_of_atoms": 0.429, "formation_energy_eV_per_atom": -0.594, "structure_is_from": "the Materials Project"}], "energy_above_that_mixture_meV_per_atom": 19}, "structure": {"origin_choice": 2, "cell": {"a": 6.682, "c": 8.578}, "sites": [["Ca", "2c", 0.75, 0.25, 0], ["In", "4g", 0.25, 0.25, 0.1622], ["In", "8m", 0.078, 0.922, 0.3531]], "relaxed_in": "r²SCAN", "before_relaxation": {"source": "a calculated one from the Alexandria database", "space_group": "P4/nbm", "origin_choice": 2, "cell": {"a": 6.718, "c": 8.719}, "sites": [["Ca", "2c", 0.75, 0.25, 0], ["In", "4g", 0.25, 0.25, 0.1611], ["In", "8m", 0.0794, 0.9206, 0.3534]]}}, "notes_on_the_results": {"notes": ["The relaxed crystal is itself among the listed phases, one from Alexandria.", "No moments survive from a start with parallel spins."]}, "run_times": {"relaxation_and_ground_state": ["The learned potential PET-MAD, first guess at the structure, which DFT may not use (14 atoms): 12 s on 4 vCPUs (AMD EPYC).", "r²SCAN single point, 4 runs (14 atoms): from 15 s (96 k-points, light settings) to 32 s (256 k-points) on 4 vCPUs (AMD EPYC), summing to 97 s.", "r²SCAN relaxation, 2 runs (14 atoms, 4 steps): 12 s (96 k-points) and 17 s (256 k-points) on 16 vCPUs (AMD EPYC).", "r²SCAN single point with band energies (14 atoms, 108 k-points, bands at 88 k-points): 16 s on 16 vCPUs (AMD EPYC).", "Together these used 19 vCPU-minutes."]}}